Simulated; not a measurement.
{"material": "amorphous Fe₅₈Nb₁₆Si₁₆B₁₀", "nominal_atomic_percent": {"B": 10.0, "Fe": 58.0, "Nb": 16.0, "Si": 16.0}, "how_its_cells_were_made": "The learned potential PET-OMat-S 1.0 cooled 4 melts of about 100 atoms (starting temperature 3100 to 3300 K) at 85 to 92 K/ps, with its pressure corrected to DFT's, to 45% of their starting temperature, and then to 300 K in a few ps. VASP, in r²SCAN at one k-point, with collinear spin from a ferromagnetic start, then relaxed each glass's atoms and volume at 0 K. So fast a quench leaves more disorder than a real glass has, and the composition may really crystallise or unmix.", "cell": "Number 1 of 4. One cell's values scatter about the glass's.", "atoms_in_the_cell": {"B": 10, "Fe": 58, "Nb": 16, "Si": 16}, "structure": {"method": "A learned potential's quench, relaxed in r²SCAN by VASP.", "cubic_cell_side_angstrom": 10.701, "positions_angstrom": {"B": [[3.37, 1.41, 9.56], [3.52, 1.92, 7.72], [5.9, 5.03, 9.12], [6.27, 6.41, 10.08], [9.14, 1.2, 10.15], [5.23, 0.66, 1.96], [3.77, 9.98, 4.39], [7.35, 7.74, 9.9], [6.22, 4.7, 1.97], [5.49, 9.98, 0.99]], "Fe": [[2.74, 3.45, 6.5], [9.31, 4.86, 0.69], [7.8, 3.18, 5.6], [6.61, 5.39, 5.78], [3.8, 9.66, 2.35], [2.77, 4.86, 9.0], [1.92, 2.75, 8.76], [1.74, 8.95, 4.02], [10.63, 3.99, 2.81], [2.5, 0.11, 8.06], [2.54, 6.64, 4.51], [7.39, 6.22, 1.21], [3.31, 1.07, 1.31], [9.97, 8.91, 4.68], [7.23, 1.27, 9.18], [0.89, 8.43, 10.69], [9.46, 1.9, 3.18], [1.04, 2.09, 4.7], [4.28, 5.45, 2.51], [1.08, 1.96, 1.98], [0.29, 6.27, 1.39], [6.34, 6.49, 3.46], [9.36, 0.9, 8.04], [8.16, 5.6, 9.39], [9.97, 0.13, 1.24], [4.33, 7.96, 4.08], [5.07, 0.64, 8.17], [4.53, 7.25, 6.52], [6.02, 3.92, 3.9], [2.34, 7.66, 2.09], [0.82, 4.05, 0.18], [7.91, 3.46, 2.44], [9.32, 7.34, 0.13], [2.41, 0.59, 3.54], [3.11, 0.85, 5.86], [5.39, 2.75, 1.93], [7.58, 8.81, 1.22], [7.74, 9.74, 5.32], [6.22, 9.62, 9.84], [4.74, 3.18, 8.96], [6.98, 9.16, 7.61], [8.49, 7.32, 5.83], [10.38, 8.6, 2.1], [4.97, 5.0, 0.27], [2.59, 6.03, 6.89], [0.94, 10.12, 6.2], [1.15, 4.82, 4.95], [7.07, 3.91, 7.79], [5.23, 1.29, 10.58], [4.23, 5.11, 5.0], [8.65, 10.28, 3.17], [5.33, 10.27, 5.82], [6.66, 6.69, 7.84], [2.65, 6.13, 0.32], [9.43, 9.42, 7.05], [4.68, 1.13, 3.83], [9.11, 5.21, 6.97], [7.03, 1.38, 4.13]], "Nb": [[4.22, 6.95, 9.14], [7.09, 3.55, 10.61], [3.14, 3.33, 0.52], [6.13, 9.61, 3.28], [5.09, 7.67, 1.13], [8.97, 9.63, 9.73], [0.47, 6.28, 9.26], [9.75, 3.26, 8.93], [3.4, 9.63, 10.3], [8.72, 5.36, 3.97], [0.89, 0.91, 10.1], [7.45, 0.84, 1.2], [3.17, 3.12, 3.68], [9.43, 0.97, 5.52], [0.41, 7.23, 6.39], [5.22, 2.58, 6.07]], "Si": [[0.76, 9.11, 8.45], [7.16, 0.93, 6.8], [10.03, 3.51, 5.31], [0.78, 1.69, 7.09], [9.67, 2.56, 0.89], [1.98, 5.1, 2.45], [2.81, 8.68, 6.11], [0.78, 4.53, 7.34], [0.31, 6.87, 3.72], [4.74, 4.96, 7.33], [6.33, 7.92, 5.41], [8.28, 7.9, 3.3], [4.49, 9.18, 7.94], [1.59, 10.09, 1.55], [9.01, 7.41, 8.19], [0.22, 0.04, 3.54]]}}, "density": {"method": "The volume that VASP's r²SCAN gave after the learned potential's quench.", "known_error": "Against 31 measured amorphous metals it was 3% high on average, and its root-mean-square error in a change was 9%.", "g_per_cm3": 7.16}}